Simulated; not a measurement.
{"formula": "C12H9AgN4O3", "space_group": "P-1", "property": "electric field gradients and quadrupole couplings", "method": {"name": "r²SCAN+rVV10", "program": "dft", "known_error": "In our tests on 74 crystals, 83 quadrupole couplings of various elements lay typically 10% from the measured ones, and within 25% four times in five, though small ones can be far off."}, "notes": ["The gradients are for atoms at rest. Vzz is the tensor's principal value of largest size. A coupling is the size of eQVzz/h, for the isotope's tabulated quadrupole moment Q (Stone, IAEA, INDC(NDS)-0833, 2021). A site's number counts its element's sites in the structure's order.", "Our tests had no ²H, and no ¹⁴N in a molecule. Where water or a CH₃, NH₃ or NH₄ group turns, a measured coupling is an average, and can be far smaller.", "The remaining notes are on the crystal's structure and ground state.", "r²SCAN+rVV10 puts Cu's and Ag's filled d levels too high, so such a compound's gap is typically 0.6 to 1.1 eV too narrow, and can close."], "caution": "Some of these results are doubtful; see the notes after them.", "values": {"sites": {"Ag": {"Vzz_1e21_V_per_m2": -20.9, "asymmetry": 0.12}, "C1": {"Vzz_1e21_V_per_m2": -2.24, "asymmetry": 0.3}, "C2": {"Vzz_1e21_V_per_m2": -1.8, "asymmetry": 0.31}, "C3": {"Vzz_1e21_V_per_m2": -2.66, "asymmetry": 0.05}, "C4": {"Vzz_1e21_V_per_m2": 2.5, "asymmetry": 0.25}, "C5": {"Vzz_1e21_V_per_m2": 3.78, "asymmetry": 0.14}, "C6": {"Vzz_1e21_V_per_m2": 2.17, "asymmetry": 0.66}, "C7": {"Vzz_1e21_V_per_m2": 2.25, "asymmetry": 0.31}, "C8": {"Vzz_1e21_V_per_m2": 2.51, "asymmetry": 0.1}, "C9": {"Vzz_1e21_V_per_m2": 3.17, "asymmetry": 0.05}, "C10": {"Vzz_1e21_V_per_m2": 2.83, "asymmetry": 0.05}, "C11": {"Vzz_1e21_V_per_m2": 2.88, "asymmetry": 0.76}, "C12": {"Vzz_1e21_V_per_m2": 2.83, "asymmetry": 0.84}, "O1": {"Vzz_1e21_V_per_m2": 21.8, "asymmetry": 0.65, "isotope": "17O", "quadrupole_coupling_size_MHz": 13.5, "highest_NQR_line_MHz": 3.78}, "O2": {"Vzz_1e21_V_per_m2": 20.9, "asymmetry": 0.95, "isotope": "17O", "quadrupole_coupling_size_MHz": 12.9, "highest_NQR_line_MHz": 3.45}, "O3": {"Vzz_1e21_V_per_m2": 21.3, "asymmetry": 0.88, "isotope": "17O", "quadrupole_coupling_size_MHz": 13.2, "highest_NQR_line_MHz": 3.56}, "N1": {"Vzz_1e21_V_per_m2": -4.92, "asymmetry": 0.56, "Vzz_axis": "at 89° to the line to its nearest atom, an H", "isotope": "14N", "quadrupole_coupling_size_MHz": 2.43, "highest_NQR_line_MHz": 2.16}, "N2": {"Vzz_1e21_V_per_m2": -4.44, "asymmetry": 0.89, "Vzz_axis": "at 54° to its shortest bond (to C)", "isotope": "14N", "quadrupole_coupling_size_MHz": 2.19, "highest_NQR_line_MHz": 2.13}, "N3": {"Vzz_1e21_V_per_m2": 0.45, "asymmetry": 0.78, "Vzz_axis": "towards a neighbouring O", "isotope": "14N", "quadrupole_coupling_size_MHz": 0.221, "highest_NQR_line_MHz": 0.209}, "N4": {"Vzz_1e21_V_per_m2": -6.83, "asymmetry": 0.22, "Vzz_axis": "at 60° to its shortest bond (to C)", "isotope": "14N", "quadrupole_coupling_size_MHz": 3.38, "highest_NQR_line_MHz": 2.72}, "H1": {"Vzz_1e21_V_per_m2": 2.6, "asymmetry": 0.18, "isotope": "2H", "quadrupole_coupling_size_MHz": 0.179, "highest_NQR_line_MHz": 0.143}, "H2": {"Vzz_1e21_V_per_m2": 2.76, "asymmetry": 0.05, "isotope": "2H", "quadrupole_coupling_size_MHz": 0.191, "highest_NQR_line_MHz": 0.146}, "H3": {"Vzz_1e21_V_per_m2": 2.85, "asymmetry": 0.06, "isotope": "2H", "quadrupole_coupling_size_MHz": 0.197, "highest_NQR_line_MHz": 0.151}, "H4": {"Vzz_1e21_V_per_m2": 2.9, "asymmetry": 0.06, "isotope": "2H", "quadrupole_coupling_size_MHz": 0.201, "highest_NQR_line_MHz": 0.154}, "H5": {"Vzz_1e21_V_per_m2": 2.83, "asymmetry": 0.07, "isotope": "2H", "quadrupole_coupling_size_MHz": 0.195, "highest_NQR_line_MHz": 0.15}, "H6": {"Vzz_1e21_V_per_m2": 2.9, "asymmetry": 0.05, "isotope": "2H", "quadrupole_coupling_size_MHz": 0.201, "highest_NQR_line_MHz": 0.153}, "H7": {"Vzz_1e21_V_per_m2": 2.93, "asymmetry": 0.07, "isotope": "2H", "quadrupole_coupling_size_MHz": 0.203, "highest_NQR_line_MHz": 0.155}, "H8": {"Vzz_1e21_V_per_m2": 2.74, "asymmetry": 0.08, "isotope": "2H", "quadrupole_coupling_size_MHz": 0.189, "highest_NQR_line_MHz": 0.146}, "H9": {"Vzz_1e21_V_per_m2": 2.79, "asymmetry": 0.07, "isotope": "2H", "quadrupole_coupling_size_MHz": 0.193, "highest_NQR_line_MHz": 0.148}}}, "structure": {"cell": {"a": 8.077, "b": 9.012, "c": 9.704, "alpha": 106.96, "beta": 95.35, "gamma": 116.88}, "sites": [["Ag", "2i", 0.2, 0.4055, 0.3302], ["C", "2i", 0.1003, 0.9987, 0.8602], ["C", "2i", 0.1072, 0.0175, 0.3101], ["C", "2i", 0.1446, 0.1755, 0.882], ["C", "2i", 0.2137, 0.9665, 0.9514], ["C", "2i", 0.2496, 0.9795, 0.5262], ["C", "2i", 0.2623, 0.0826, 0.4401], ["C", "2i", 0.2971, 0.3241, 0.9963], ["C", "2i", 0.369, 0.1149, 0.0631], ["C", "2i", 0.3981, 0.0503, 0.652], ["C", "2i", 0.4095, 0.2908, 0.0862], ["C", "2i", 0.4275, 0.2504, 0.4831], ["C", "2i", 0.4464, 0.7788, 0.3103], ["O", "2i", 0.0207, 0.465, 0.7463], ["O", "2i", 0.1618, 0.6503, 0.6376], ["O", "2i", 0.2132, 0.4284, 0.6152], ["N", "2i", 0.0111, 0.1601, 0.7725], ["N", "2i", 0.0582, 0.1186, 0.2599], ["N", "2i", 0.1338, 0.5161, 0.6656], ["N", "2i", 0.4314, 0.6807, 0.3941], ["H", "2i", 0.0077, 0.2664, 0.7548], ["H", "2i", 0.1246, 0.8478, 0.4975], ["H", "2i", 0.1811, 0.8304, 0.9331], ["H", "2i", 0.3285, 0.4593, 0.013], ["H", "2i", 0.3283, 0.7177, 0.2117], ["H", "2i", 0.3909, 0.9733, 0.7206], ["H", "2i", 0.462, 0.0964, 0.1358], ["H", "2i", 0.4481, 0.3317, 0.4158], ["H", "2i", 0.4696, 0.5971, 0.8234]], "relaxed_in": "r²SCAN+rVV10", "starting_structure": "a measured one from the Crystallography Open Database"}, "ground_state": {"method": "r²SCAN+rVV10", "program": "dft", "energy_above_hull_meV_per_atom": 345, "magnetic_order": "none"}, "notes_on_the_results": {"notes": ["By Löwdin's projections, N1's p orbital along the axis of Vzz holds 1.51 electrons, and the two across it 1.25 each on average; N2's p orbital along the axis of Vzz holds 1.52 electrons, and the two across it 1.24 each on average; N4's p orbital along the axis of Vzz holds 1.56 electrons, and the two across it 1.18 each on average. These counts move charge from anions to cations, so they compare only between sites with like neighbours, and to about 0.03 electron. In our tests such counts followed large changes of a gradient, but not always those of about 10%.", "Where the asymmetry is near 1, Vzz's sign and axis say little."]}, "run_times": {"this_property": ["r²SCAN+rVV10 single point with electric field gradients (58 atoms, 80 k-points): 19 s on 16 vCPUs (AMD EPYC).", "r²SCAN+rVV10 single point (58 atoms, 80 k-points): 50 s on 16 vCPUs (AMD EPYC).", "Together these used 18 vCPU-minutes."]}}